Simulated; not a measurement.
{"formula": "Rb5Li6B11O22", "space_group": "C2", "property": "relaxed structure and ground state", "method": {"name": "optB88-vdW", "program": "VASP 6.6.1", "in_general": "The crystal is relaxed with density functional theory in VASP, a plane-wave PAW code, using optB88-vdW, a nonlocal van der Waals functional, with spin. DFT starts from a learned potential's guess (PET-MAD or PET-OMat) where that lies near the starting structure, and from the starting structure too where the guess goes far. A few collinear magnetic orders are tried wherever a moment survives, and the relaxation keeps the starting symmetry unless such an order lowers it. All this is at 0 K, for perfectly ordered crystals, without zero-point energy, spin–orbit coupling or a Hubbard U. VASP gives the energies, forces and stresses, and our own optimiser moves the atoms and the cell, with the stress corrected for the finite cutoff."}, "values": {"volume_Å3_per_atom": 12.42, "density_g_per_cm3": 2.86, "formation_energy_eV_per_atom": -2.538, "band_gap_eV": 4.39, "least_direct_gap_eV": 4.52, "magnetic_order": "none"}, "structure": {"cell": {"a": 11.641, "b": 7.131, "c": 13.74, "beta": 106.55}, "sites": [["Rb", "2a", 0, 0, 0], ["Rb", "4c", 0.1768, 0.1545, 0.788], ["Rb", "4c", 0.2036, 0.3498, 0.4115], ["Li", "4c", 0.0789, 0.5356, 0.5957], ["Li", "4c", 0.2066, 0.3184, 0.0447], ["Li", "4c", 0.2242, 0.6854, 0.7687], ["B", "2b", 0, 0.1622, 0.5], ["B", "4c", 0.0057, 0.8673, 0.4088], ["B", "4c", 0.0115, 0.726, 0.7663], ["B", "4c", 0.0487, 0.4239, 0.1642], ["B", "4c", 0.145, 0.5691, 0.9265], ["B", "4c", 0.1597, 0.9185, 0.3149], ["O", "2b", 0, 0.3512, 0.5], ["O", "2b", 0, 0.7596, 0.5], ["O", "4c", 0.0462, 0.0585, 0.5896], ["O", "4c", 0.0516, 0.5409, 0.246], ["O", "4c", 0.0628, 0.4188, 0.9146], ["O", "4c", 0.0632, 0.7631, 0.6823], ["O", "4c", 0.0731, 0.8715, 0.2236], ["O", "4c", 0.1164, 0.7215, 0.8603], ["O", "4c", 0.1316, 0.8894, 0.4059], ["O", "4c", 0.1409, 0.3179, 0.159], ["O", "4c", 0.2331, 0.4882, 0.6846], ["O", "4c", 0.2507, 0.0642, 0.0009]], "relaxed_in": "optB88-vdW", "starting_structure": "a measured one from the Crystallography Open Database", "before_relaxation": {"space_group": "C2", "cell": {"a": 11.625, "b": 7.101, "c": 13.744, "beta": 106.87}, "sites": [["Rb", "2a", 0, 0, 0], ["Rb", "4c", 0.1758, 0.1466, 0.7871], ["Rb", "4c", 0.2034, 0.3501, 0.4114], ["Li", "4c", 0.0799, 0.5226, 0.5963], ["Li", "4c", 0.2077, 0.3151, 0.0458], ["Li", "4c", 0.2266, 0.6755, 0.7673], ["B", "2b", 0, 0.1541, 0.5], ["B", "4c", 0.0058, 0.8561, 0.4099], ["B", "4c", 0.0134, 0.7168, 0.7655], ["B", "4c", 0.048, 0.4195, 0.1646], ["B", "4c", 0.1471, 0.5635, 0.9269], ["B", "4c", 0.1573, 0.9113, 0.3168], ["O", "2b", 0, 0.3392, 0.5], ["O", "2b", 0, 0.7504, 0.5], ["O", "4c", 0.0457, 0.0479, 0.5894], ["O", "4c", 0.0498, 0.5354, 0.2453], ["O", "4c", 0.0629, 0.416, 0.9139], ["O", "4c", 0.0642, 0.7543, 0.6813], ["O", "4c", 0.0698, 0.8657, 0.225], ["O", "4c", 0.1184, 0.7156, 0.8587], ["O", "4c", 0.1306, 0.8768, 0.4061], ["O", "4c", 0.14, 0.3174, 0.1591], ["O", "4c", 0.2362, 0.4804, 0.6836], ["O", "4c", 0.2495, 0.0596, 0.0011]]}}, "measured": ["Measured at 153 K: a = 11.625 Å, b = 7.101 Å, c = 13.744 Å and β = 106.87° (Yang et al., Crystal Growth & Design, 2011; COD 4500907). The relaxed volume is 0.7% larger. In the measured cell, the relaxed fractional coordinates put every atom within 0.06 Å of its measured place."], "notes_on_the_results": {"notes": ["Relaxed Rb₅Li₆B₁₁O₂₂: space group C2, 44 atoms in the primitive cell, 12.42 Å³ per atom, 2.86 g/cm³", "Neighbours: Rb1 and Rb2 have 10 O at 2.80 to 3.51 Å and 2 Li at 3.24 to 3.41 Å [more O from 3.76 Å]. Rb3 has 9 O at 2.70 to 3.38 Å and 1 Li at 3.07 Å [1 more O at 3.57 Å]. Li1 has 4 O at 1.89 to 2.11 Å [LiO₄, with angles of 71 to 148°]. Li2 has 5 O at 1.93 to 2.21 Å. Li3 has 4 O at 1.84 to 2.03 Å [LiO₄, with angles of 72 to 133°]. B1, B4, B5 and B6 have 3 O at 1.33 to 1.43 Å. B2 and B3 have 4 O at 1.46 to 1.50 Å. O1, O11 and O12 have 1 B at 1.33 to 1.35 Å, 2 Li at 1.84 to 2.02 Å and 2 Rb at 2.88 to 3.08 Å. O2 and O6 have 2 B at 1.47 to 1.49 Å (118 to 121° apart) and 2 Li at 1.99 to 2.11 Å. O3, O4 and O9 have 2 B at 1.39 to 1.50 Å (116 to 123° apart) and 2 Rb (1 at 2.70 to 2.81 and 1 at 3.27 to 3.42 Å). O5 has 2 B at 1.41 and 1.43 Å (120° apart), 1 Li at 2.19 Å and 2 Rb at 3.11 and 3.36 Å. O7 has 2 B at 1.41 and 1.46 Å (115° apart) and 3 Rb (1 at 3.08, 1 at 3.34 and 1 at 3.51 Å). O8 has 2 B at 1.40 and 1.50 Å (124° apart), 2 Li at 2.03 and 2.21 Å and 2 Rb at 3.31 and 3.38 Å. O10 has 1 B at 1.33 Å, 2 Li at 1.86 and 1.93 Å and 3 Rb (1 at 3.15, 1 at 3.25 and 1 at 3.34 Å). The shortest Li–B distance is 2.38 Å, Li–Li 2.63 Å and Rb–B 3.24 Å.", "Formation energy: −2.538 eV per atom, from bcc Rb (space group Im-3m), bcc Li (space group Im-3m), α-rhombohedral B (space group R-3m) and O₂ molecules.", "Magnetism: no moments survive from a start with parallel spins.", "Band gap (optB88-vdW): 4.39 eV, indirect, from a point near k = (0, 0.66, 0) to Γ. The least direct gap is 4.52 eV, at Γ. Here k is in the reciprocal axes of the conventional cell."]}, "run_times": {"this_calculation": ["The learned potential PET-MAD, first guess at the structure, which DFT may not use (44 atoms): 37 s on 4 vCPUs (Intel Xeon).", "VASP, optB88-vdW single point, 2 runs (44 atoms): 6.3 min (42 k-points) and 27 min (15 k-points, spin-polarised, light settings) on 32 vCPUs.", "The learned potential PET-OMat, finite-difference Hessian to precondition DFT's relaxation (44 atoms): 27 s on 4 vCPUs (AMD EPYC).", "VASP, optB88-vdW relaxation (44 atoms, 15 k-points, 5 steps): 21 min on 32 vCPUs (AMD EPYC).", "VASP, optB88-vdW single point with band energies (44 atoms, 24 k-points, bands at 65 k-points): 26 min on 32 vCPUs (AMD EPYC).", "Together these used 43 vCPU-hours."]}}